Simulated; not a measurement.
{"reaction": "GaF3(NHMe2) → GaF3 + HNMe2", "what": "Loss of NHMe2 from (dimethylamine)trifluorogallium as a neutral molecule, in the gas", "ligands": {"NHMe2": "dimethylamine"}, "about": "Each species is calculated as one uncharged molecule in vacuum, in its lowest form found, whatever its form in a real solid, liquid or vapour. Molecules are chosen to fill series, and some have never been made.", "series": ["Loss of NHMe2 from MF3(NHMe2) as a neutral molecule, in the gas", "Loss of L from GaF3L as a neutral molecule, in the gas", "Loss of NHMe2 from Ga(NHMe2)Z3 as a neutral molecule, in the gas"], "method": {"program": "The DFT code, in Gaussian basis sets, with all electrons and scalar relativity (X2C).", "structures": "Shapes, conformers and spins were searched with the learned potential OrbMol-v2. The lowest few of each spin were then relaxed in PBE0-D3(BJ), which also gave the harmonic vibrations. That used x2c-TZVPPall on C and H, and the energies' basis on other atoms.", "energies": "Single points on those structures, each with a search for lower electronic states, in x2c-TZVPPall (quadruple zeta from K on) with added diffuse functions, and with no counterpoise correction. Open shells are unrestricted, and so is a singlet where that lowers it. Each species has the spin that is lowest in ωB97M-V, which is the main method. ωB97M(2) is a double hybrid.", "CCSD(T)": "On restricted Hartree–Fock orbitals, in x2c-TZVPPall, plus MP2's change on going to x2c-QZVPPall with added diffuse functions. Hf to Hg instead have cc-pwCVTZ-PP and cc-pwCVQZ-PP, with core potentials. The valence is correlated, with any shells just under it, and the rest is frozen. It isn't extrapolated to a complete basis.", "thermal_terms": "An ideal gas at 1 bar, of rigid rotors with PBE0-D3(BJ)'s unscaled harmonic vibrations. The entropy of modes under about 100 cm⁻¹ is damped by Grimme's formula. Only one conformer counts, so entropies and free energies of floppy molecules are rough. All the methods share these terms, and the spin–orbit shift.", "charges_and_bond_orders": "Intrinsic charges and spin populations come from the DFT code's own form of intrinsic atomic orbitals, and bond orders are Wiberg–Mayer indices in similar orbitals.", "spin_orbit_coupling": "Only degenerate radicals' first-order lowering is counted, from their PBE0 orbitals, or for a free atom from the DFT code's built-in PBE atom."}, "check_against_measurements": "On 25 measured binding enthalpies of neutral ligands (mostly CO on transition metals, and amines and ethers on group 13), ωB97M-V is off by a mean of 13 kJ/mol (12%), and misses the marks that were set beforehand. Its changes between like molecules are 52% off, and 23 of the 27 clear ones have the right sign. The other methods' mean errors are PBE0-D3(BJ) 14% (a miss), r²SCAN-D4 17% (a miss), ωB97M(2) 27% (a miss), CCSD(T) 9.9% on 18. CCSD(T)'s leaves out 2 cases with a free Cu atom or opposed spins, withheld by a rule made after this check showed that such values can be far off.", "check_of_the_search": "Of 139 random reactions that were searched again, with 2.5 times the effort and other random starts, 0 of 263 species and 2 of 32 saddles came out over 4 kJ/mol lower. The largest fall in a barrier was 41 kJ/mol (13%). The reaction enthalpies moved by a mean of 0.1 kJ/mol (0.04%). That leaves out 1 whose repeat hadn't ended.", "products_less_reactants": {"enthalpy_at_298_K_kJ_per_mol": {"ωB97M-V": 176.0, "PBE0-D3(BJ)": 172.7, "r²SCAN-D4": 179.3, "ωB97M(2)": 178.9, "CCSD(T)": 183.3}, "agreement": "The 5 values agree on its sign. They span 11 kJ/mol, or 6% of ωB97M-V's.", "its_parts_kJ_per_mol": {"ωB97M-V electronic energy": 185.7, "spin–orbit shift": 0.0, "PBE0-D3(BJ) zero-point energy": -10.1, "heating to 298 K": 0.4}, "PBE0-D3(BJ)_entropy_at_298_K_J_per_mol_K": 156, "ωB97M-V_Gibbs_energy_at_1_bar_kJ_per_mol": {"298 K": 129, "500 K": 96, "700 K": 64}, "D3(BJ)_dispersion's_part_of_PBE0's_value_kJ_per_mol": 11.2}, "the_broken_bond_in_PBE0-D3(BJ)": {"ligand": "NHMe2", "distances_Å": {"Ga–N": 2.028}, "bond_order": 0.45, "relaxed_force_constant_N_per_m": 150, "ligand's_intrinsic_charge_e": 0.32, "ligand's_Bader_charge_e": 0.19, "electronic_energy_to_part_the_unrelaxed_fragments_kJ_per_mol": 217, "their_relaxation_afterwards_kJ_per_mol": {"the rest": -31, "the ligand": -4}}, "ceilings_on_the_rate": {"method": "A rough ceiling, as no path was searched: the equilibrium constant, times the rate at which the two products would rejoin if every collision of hard spheres 5 Å across did so, and at most kT/h. A barrier to rejoining, a change of spin or the need to line up makes the real rate lower, perhaps by powers of ten. It's the forward rate alone, in the high-pressure limit, so a small molecule at a reactor's pressure can be far slower, and a surface far faster. The rates aren't checked against measurements, and an error of 10 kJ/mol changes one 8-fold at 300 °C. The methods share their entropies, whose error can be tenfold too, and isn't in the spread.", "200 °C": {"log10_of_the_rate_per_s": {"ωB97M-V": -1.3, "PBE0-D3(BJ)": -0.9, "r²SCAN-D4": -1.7, "ωB97M(2)": -1.6, "CCSD(T)": -2.1}, "spread_across_methods_in_powers_of_ten": 1.2, "in_ωB97M-V": {"set_by": "the products' parting", "ΔH_kJ_per_mol": 174, "log10_of_the_prefactor_of_exp(−ΔH/RT)_per_s": 17.9}}, "300 °C": {"log10_of_the_rate_per_s": {"ωB97M-V": 2.1, "PBE0-D3(BJ)": 2.4, "r²SCAN-D4": 1.8, "ωB97M(2)": 1.8, "CCSD(T)": 1.4}, "spread_across_methods_in_powers_of_ten": 1.0, "in_ωB97M-V": {"set_by": "the products' parting", "ΔH_kJ_per_mol": 172, "log10_of_the_prefactor_of_exp(−ΔH/RT)_per_s": 17.8}}, "400 °C": {"log10_of_the_rate_per_s": {"ωB97M-V": 4.4, "PBE0-D3(BJ)": 4.7, "r²SCAN-D4": 4.2, "ωB97M(2)": 4.2, "CCSD(T)": 3.9}, "spread_across_methods_in_powers_of_ten": 0.8, "in_ωB97M-V": {"set_by": "the products' parting", "ΔH_kJ_per_mol": 171, "log10_of_the_prefactor_of_exp(−ΔH/RT)_per_s": 17.7}}}, "species": [{"species": "GaF3(NHMe2)", "name": "(dimethylamine)trifluorogallium", "formula": "C2H7F3GaN", "spin": "singlet", "starts_relaxed": {"by the learned potential": 32, "by DFT, until clearly higher": 1}, "in_PBE0-D3(BJ)": {"bonds_to_the_centre": [{"ligand": "F", "count": 3, "distances_Å": {"Ga–F": 1.754}, "bond_order": 0.65, "relaxed_force_constant_N_per_m": 381, "ligand's_intrinsic_charge_e": -0.59}, {"ligand": "NHMe2", "count": 1, "distances_Å": {"Ga–N": 2.028}, "bond_order": 0.45, "relaxed_force_constant_N_per_m": 150, "ligand's_intrinsic_charge_e": 0.32}], "angles_degrees": {"F–Ga–F": [116], "F–Ga–N": [101, 102]}, "centre's_charge_e": {"intrinsic": 1.44, "Bader": 2.05}, "dipole_moment_D": 6.76, "highest_filled_level_eV": -9.66, "orbital_gap_eV": 8.82, "zero_point_energy_kJ_per_mol": 269.7, "entropy_at_298_K_J_per_mol_K": 408, "strongest_harmonic_infrared_bands_[cm⁻¹,km/mol]": [[203, 56], [686, 212], [1045, 68], [1509, 40], [3058, 44]], "atoms_Å": "Ga 0.000 0.000 0.000; F 0.191 -0.626 -1.627; F -0.460 -1.164 1.226; F -0.707 1.597 0.136; C 2.507 1.388 -0.406; N 1.933 0.369 0.489; C 2.711 -0.881 0.491; H 1.910 2.296 -0.344; H 3.543 1.602 -0.134; H 2.471 1.012 -1.427; H 1.915 0.741 1.433; H 2.258 -1.582 1.189; H 3.749 -0.691 0.772; H 2.679 -1.310 -0.509"}}, {"species": "GaF3", "name": "gallium trifluoride", "formula": "F3Ga", "spin": "singlet", "starts_relaxed": {"by the learned potential": 16, "by DFT, until clearly higher": 3}, "in_PBE0-D3(BJ)": {"bonds_to_the_centre": [{"ligand": "F", "count": 3, "distances_Å": {"Ga–F": 1.715}, "bond_order": 0.74, "relaxed_force_constant_N_per_m": 473, "ligand's_intrinsic_charge_e": -0.54}], "angles_degrees": {"F–Ga–F": [120]}, "centre's_charge_e": {"intrinsic": 1.61, "Bader": 2.08}, "dipole_moment_D": 0.01, "highest_filled_level_eV": -11.87, "orbital_gap_eV": 9.35, "zero_point_energy_kJ_per_mol": 16.5, "entropy_at_298_K_J_per_mol_K": 292, "strongest_harmonic_infrared_bands_[cm⁻¹,km/mol]": [[185, 59], [200, 58], [757, 224]], "atoms_Å": "Ga 0.000 0.000 0.000; F 0.340 1.024 -1.333; F 1.216 -0.320 1.166; F -1.557 -0.701 0.165"}}, {"species": "HNMe2", "name": "dimethylamine", "formula": "C2H7N", "smiles": "CNC", "spin": "singlet"}], "run_times": ["search over shapes, conformers and spins, with the learned potential OrbMol-v2, 3 runs (4 to 14 atoms): 16 to 53 s each on 4 vCPUs (AMD EPYC, Intel Xeon).", "PBE0-D3(BJ) relaxations and vibrations, in the DFT code (14 atoms): 131 s on 8 vCPUs (AMD EPYC).", "single points in four functionals, with PBE0's charges and bond orders, in the DFT code (14 atoms): 77 s on 8 vCPUs (AMD EPYC).", "PBE0-D3(BJ) relaxations and vibrations, in the DFT code, 2 runs (4 to 10 atoms): 17 to 49 s each on 4 vCPUs (AMD EPYC).", "single points in four functionals, with PBE0's charges and bond orders, in the DFT code, 2 runs (4 to 10 atoms): 14 to 28 s each on 4 vCPUs (AMD EPYC).", "CCSD(T) in a triple-zeta basis, and MP2 in a quadruple-zeta one, in the DFT code (14 atoms): 152 s on 16 vCPUs (AMD EPYC).", "CCSD(T) in a triple-zeta basis, and MP2 in a quadruple-zeta one, in the DFT code, 2 runs (4 to 10 atoms): 7 to 11 s each on 8 vCPUs (AMD EPYC).", "PBE0-D3(BJ) single points of the two unrelaxed fragments, in the DFT code (4 atoms): 8 s on 4 vCPUs (AMD EPYC)."]}